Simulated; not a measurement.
{"formula": "Dy2Au2In", "space_group": "P4/mbm", "property": "surface energy and work function", "of": {"face": "(2 0 1)", "termination": "Au, with Dy at 0.26 Å beneath it as cut"}, "method": {"name": "r²SCAN on a slab", "program": "our DFT code", "known_error": "In our r²SCAN tests, work functions were 0.2 eV too low on average and up to 0.7 (37 faces of 16 crystals), and five elements' mean surface energies within 21% of measurement; compounds' are untested."}, "notes": ["The surface stress is rough: in our test on one face of a metal, it went from 0.8 to 1.9 N/m with the mesh and the thickness.", "The slab is bare and stoichiometric. A learned potential (PET-OMat) chose its cut and starting positions, from which r²SCAN relaxed it. A reconstruction may have been missed, and no other thickness was tried.", "The values leave out spin–orbit coupling.", "The remaining notes are on the crystal's structure and ground state.", "Dy is calculated as trivalent, with its 4f electrons held in the core, so their moment and levels are left out. Its PAW file is pslibrary's, regenerated with an added f projector that was set by agreement with VASP.", "The ground state's values with spin–orbit coupling are our DFT code's without it, plus the changes that VASP finds in r²SCAN, since our DFT code can't add it with our PAW files that hold 4f electrons in the core."], "values": {"surface_energy_J_per_m2": 1.06, "work_function_eV": 3.51, "tensile_surface_stress_averaged_over_directions_N_per_m": 0.8, "outer_atoms_move_out_from_slab_middle_A": {"Au": -0.21}}, "structure": {"cell": {"a": 7.908, "c": 3.7}, "sites": [["Dy", "4g", 0.1694, 0.6694, 0], ["Au", "4h", 0.3714, 0.8714, 0.5], ["In", "2b", 0, 0, 0.5]], "relaxed_in": "r²SCAN", "starting_structure": "a measured one from the Crystallography Open Database", "slab": {"atoms": 40, "thickness_A": 10.8, "surface_cell": {"a": 7.91, "b": 10.83, "gamma": 90.0}}}, "ground_state": {"method": "r²SCAN", "program": "our DFT code", "energy_above_hull_meV_per_atom": 0, "magnetic_order_without_4f_moments": "none"}, "notes_on_the_results": {"notes": ["The cut breaks 14.0 Dy–Au (2.92 to 3.01 Å), 9.3 Dy–In (3.47 Å), 4.7 Au–In (3.11 Å), 4.7 Dy–Dy (3.70 Å) and 2.3 In–In (3.70 Å) bonds per nm², for the two new faces together."]}, "run_times": {"this_property": ["The learned potential PET-OMat, first guess at the structure, which DFT may not use (10 atoms): 13 s on 4 vCPUs (Intel Xeon).", "The learned potential PET-OMat, screening and relaxations of candidate slabs, 3 runs (at most 112 atoms): from 43 s (1 face) to 3.2 min (10 faces) on 16 vCPUs (AMD EPYC), summing to 4.8 min.", "Our DFT code, r²SCAN relaxation in a fixed cell, 6 runs (cell with vacuum): from 49 s (20 atoms, 50 k-points, 5 steps) to 2.3 min (40 atoms, 30 k-points, 5 steps) on 16 vCPUs (AMD EPYC), summing to 8.2 min.", "Our DFT code, r²SCAN single point, 10 runs: from 17 s (10 atoms, 945 k-points) to 1.9 min (30 atoms, 75 k-points, cell with vacuum) on 16 vCPUs (AMD EPYC), summing to 9.0 min.", "Together these used 5.9 vCPU-hours.", "These runs were for 6 cuts of its faces together."]}}